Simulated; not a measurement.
{"subject": "A step of wet etching: the Si–N bond of Si(OH)₃–NH₂, attacked in water by HF, with 1 further water molecule", "context": "The cluster is a free molecule that stands for one site of silicon nitride, with no lattice to hold it. The etchant is met in dilute HF. Clusters and etchants are crossed systematically, so this needn't be a workable etch, and one step's rate isn't a film's etch rate.", "cluster_smiles": "O[Si:1](O)(O)[NH2:2]", "etchant_smiles": "[FH:3]", "numbered_atoms": "1 is the centre, 2 leaves it, and 3 or an atom like it attacks. Protons on N, O, S and halogens are free to move, so the names are of the starting forms.", "total_charge": 0, "method": {"search": "A learned potential (OrbMol-v2), with a correction for the solvent that we fitted to DFT, searched at random for the complexes, intermediates and saddles, with protons passing directly or by way of the other molecules. It kept only paths on which the named etchant breaks the named bond, though a water may bind the centre too, and which leave the cluster's other bonds whole. So an attack by another of the molecules, on another bond or on a capping group may be faster. Most of that search ran on a quicker network that we taught to copy the potential, which then refined the lowest. All structures are closed shells, so no path by way of radicals, or of the solid's own electrons and holes, was searched.", "structures_and_vibrations": "B3LYP-D4 in PySCF, in a C-PCM continuum of water with SMD's radii (but at least 2 Å for metals), then converged the lowest candidates, followed each saddle downhill to both its ends by relaxations in short steps, and gave the vibrations, by differences of its forces. Its basis is def2-SVP on H to F, and def2-TZVP on heavier atoms without the main groups' f functions, with diffuse functions on N, chalcogens and halogens. Every structure, vibration and energy here is from DFT or beyond. ", "energies": "Final energies are single points by PySCF, in the def2-TZVPD basis with density fitting, in SMD's continuum of water at 25 °C, with SMD18's radii for Br and I and at least 2 Å for each metal. Elements past Kr have def2's scalar-relativistic core potentials, and there is no other relativity, no spin–orbit coupling and no counterpoise correction. The second continuum is C-PCM, with 1.2 times the van der Waals radii (1.32 Å for H, and at least 2.4 Å for metals) and no surface tensions. The values in a vacuum are on the same structures. There most ions with two or more negative charges don't bind their last electrons, which only the basis holds in. CCSD(T) is a composite estimate of its basis limit in a vacuum, with ωB97M-V's solvation energy added: Hartree–Fock in quadruple zeta, MP2's correlation extrapolated from triple and quadruple zeta (both by PySCF), and Psi4's DLPNO-CCSD(T) less its local MP2 in triple zeta, with its normal cut-offs, but for a tight one on pairs and looser ones on triples. The bases are jun-cc-pV(n+d)Z for H, B to F and Al to Cl, cc-pwCVnZ for the d block, and aug-cc-pwCVnZ less its highest diffuse shell for the heavier p block, with core potentials from Cu on. The d block's outer cores and the heavier p block's d shells are correlated, and other cores are frozen. On 14 small reactions of ours, the local approximation was 0.014 eV (0.6% of their mean size) from canonical CCSD(T) on average, and at most 0.04 eV (3%), and bound every complex a little too weakly.", "charges_and_bond_orders": "Charges, Wiberg's bond orders (both in intrinsic atomic orbitals) and frontier levels are ωB97M-V's in SMD. Atoms are numbered by their lines in that point's own structure, and angles are in degrees.", "free_energies": "A free energy adds to each method's energy the zero-point and thermal terms of a rigid rotor and harmonic oscillator, with Grimme's free-rotor entropy for soft modes, at 1 mol/L. Each state is the lowest arrangement that was found for it, with no symmetry number or entropy of conformers, so values are for one bond. Changes of conformer and of hydrogen bonds, the moves of protons away from an intermediate's centre or within the reactants' and products' complexes, and a metal's uptake of water are all taken to be fast.", "barriers_and_rates": "The barrier is the largest rise in free energy along the path, from the separate reactants, their complex, or any intermediate that is reached before that rise's top. B3LYP-D4, with estimated thermal terms, judges which minima off the path are so reached. But where such a minimum seemed deep enough to raise the barrier, and its way in lay within about 30 kJ/mol of that top, ωB97M-V at 25 °C settles it for all methods. Every method's barrier is along the path that is lowest by ωB97M-V, which needn't be its own lowest. Rates are Eyring's, with no tunnelling or recrossing. The continuum is that of pure water at 25 °C at every temperature, which is a rough stand-in for a hot or concentrated bath, and its own entropy is counted in the energy. Bringing molecules together costs a gas's entropy here, so a barrier from the separate reactants probably grows too fast with temperature, by roughly 15 kJ/mol in 100 K, and these rates give no reliable activation energy. One sort of minimum off the path doesn't count towards the barrier: one with another of the molecules on its centre, if breaking the named bond from there was found to be clearly easier than returning to the path."}, "known_errors": "These calculations missed their check against measurements, in every method. On 31 measured rates of molecules in water, ωB97M-V's barriers are 13 kJ/mol (17%) off on average, which is over a hundredfold in rate. It orders 49 of 53 clearly different pairs of molecules' rates rightly, but its differences are about as far off as the measured ones are large. Against 19 etch rates of Si, Ge and their compounds, each taken as one site's barrier, it's 27 kJ/mol (30%) off, and orders only 16 of 21 clear pairs rightly, so it doesn't predict selectivities. Its 22 activation energies are 30 kJ/mol (51%) too low on average. No molecule tested an oxidation, fluoride's attack on Si, or any bond of Si or Ge but Si–O, and nothing tested HfO₂, ZrO₂, a low-k film or any III–V compound but AlN. For Si–N bonds, ωB97M-V's barriers are 38 kJ/mol (40%) too low on average against six etch rates of silicon nitride, and they wrongly make it faster than silica in dilute HF. In our own tests, three new searches in place of the one, with an earlier and less thorough way of following them up, moved 102 barriers by 4 kJ/mol (6%) on average, 13 of them by over 10, and by at most 26. Converging and vibrating the structures again in a triple-zeta basis on every atom moved 21 smaller cases' barriers by 1.2 kJ/mol (1.4%) on average, and by at most 4. The forces leave out the grid's response. Adding it, on a finer grid, moved 34 structures' free energies by 0.3 kJ/mol on average (0.4% of a typical barrier), and by at most 3.", "separate_reactants": {"about": "The zero of every level is the cluster alone at 1 mol/L, and the etchant together with its waters at 1 mol/L, each in the continuum.", "cluster": {"centre": "Si2", "centre's_charge": 1.91, "centre's_neighbours": [{"atoms": "Si2–N1", "group": "NH₂, which leaves", "length_ang": 1.694, "bond_order": 0.83, "charge": -1.07, "hydrogen_bonds_accepted": 0}, {"atoms": "Si2–O3", "group": "OH", "length_ang": 1.649, "bond_order": 0.73, "charge": -0.92, "hydrogen_bonds_accepted": 0, "angle_from_the_leaving_atom": 118}, {"atoms": "Si2–O4", "group": "OH", "length_ang": 1.646, "bond_order": 0.74, "charge": -0.92, "hydrogen_bonds_accepted": 0, "angle_from_the_leaving_atom": 104}, {"atoms": "Si2–O5", "group": "OH", "length_ang": 1.644, "bond_order": 0.73, "charge": -0.92, "hydrogen_bonds_accepted": 0, "angle_from_the_leaving_atom": 111}], "highest_filled_eV": -10.012, "lowest_empty_eV": 0.642}, "etchant_with_its_waters": {"molecules": "HF + H₂O", "highest_filled_eV": -12.33}}, "mechanism": "associative: the centre takes a new group, and the bond breaks afterwards", "lowest_path_found": [{"point": "the reactants' complex", "molecules": "SiH₆NO₃⁺ + F⁻ + H₂O", "free_energy_at_25_C_kJ_per_mol": {"ωB97M-V": 11.9, "PBE0-D3(BJ)": 3.3, "r²SCAN-D4": -3.3, "LC-ωPBE-D3(BJ)": 8.3, "CCSD(T)": 18.2, "ωB97M-V in C-PCM": 14.0}, "energy_without_thermal_terms_by_ωB97M-V_kJ_per_mol": -42.1, "centre": "Si2", "centre's_charge": 1.94, "centre's_neighbours": [{"atoms": "Si2–N5", "group": "NH₃, which leaves", "length_ang": 1.843, "bond_order": 0.51, "charge": -0.8, "hydrogen_bonds_accepted": 0}, {"atoms": "Si2–O1", "group": "OH", "length_ang": 1.593, "bond_order": 0.88, "charge": -0.97, "hydrogen_bonds_accepted": 0, "angle_from_the_leaving_atom": 107}, {"atoms": "Si2–O3", "group": "OH", "length_ang": 1.612, "bond_order": 0.82, "charge": -0.94, "hydrogen_bonds_accepted": 0, "angle_from_the_leaving_atom": 105}, {"atoms": "Si2–O4", "group": "OH", "length_ang": 1.625, "bond_order": 0.78, "charge": -0.91, "hydrogen_bonds_accepted": 0, "angle_from_the_leaving_atom": 98}]}, {"point": "saddle 1", "what": "Between the two ends of its descents, Si2–F6 forms.", "unstable_mode_per_cm": "104i", "that_mode_mostly_changes": ["Si2–F6"], "free_energy_at_25_C_kJ_per_mol": {"ωB97M-V": 31.1, "PBE0-D3(BJ)": 28.1, "r²SCAN-D4": 19.2, "LC-ωPBE-D3(BJ)": 30.5, "CCSD(T)": 39.8, "ωB97M-V in C-PCM": 33.7}, "energy_without_thermal_terms_by_ωB97M-V_kJ_per_mol": -28.3, "centre": "Si2", "centre's_charge": 1.93, "centre's_neighbours": [{"atoms": "Si2–N5", "group": "NH₃, which leaves", "length_ang": 1.829, "bond_order": 0.55, "charge": -0.79, "hydrogen_bonds_accepted": 0}, {"atoms": "Si2–O1", "group": "OH", "length_ang": 1.622, "bond_order": 0.79, "charge": -0.94, "hydrogen_bonds_accepted": 0, "angle_from_the_leaving_atom": 103}, {"atoms": "Si2–O3", "group": "OH", "length_ang": 1.612, "bond_order": 0.82, "charge": -0.93, "hydrogen_bonds_accepted": 0, "angle_from_the_leaving_atom": 102}, {"atoms": "Si2–O4", "group": "OH", "length_ang": 1.629, "bond_order": 0.77, "charge": -0.91, "hydrogen_bonds_accepted": 0, "angle_from_the_leaving_atom": 100}, {"atoms": "Si2–F6", "group": "F", "length_ang": 2.762, "bond_order": 0.07, "charge": -0.75, "hydrogen_bonds_accepted": 2, "angle_from_the_leaving_atom": 166}]}, {"point": "intermediate 1", "what": "an adduct", "molecules": "SiH₆NO₃F + H₂O", "free_energy_at_25_C_kJ_per_mol": {"ωB97M-V": -53.2, "PBE0-D3(BJ)": -49.6, "r²SCAN-D4": -57.3, "LC-ωPBE-D3(BJ)": -51.6, "CCSD(T)": -53.4, "ωB97M-V in C-PCM": -49.5}, "energy_without_thermal_terms_by_ωB97M-V_kJ_per_mol": -114.2, "centre": "Si2", "centre's_charge": 1.92, "centre's_neighbours": [{"atoms": "Si2–N5", "group": "NH₃, which leaves", "length_ang": 1.951, "bond_order": 0.42, "charge": -0.77, "hydrogen_bonds_accepted": 0}, {"atoms": "Si2–O1", "group": "OH", "length_ang": 1.677, "bond_order": 0.68, "charge": -0.89, "hydrogen_bonds_accepted": 1, "angle_from_the_leaving_atom": 87}, {"atoms": "Si2–O3", "group": "OH", "length_ang": 1.668, "bond_order": 0.71, "charge": -0.93, "hydrogen_bonds_accepted": 0, "angle_from_the_leaving_atom": 87}, {"atoms": "Si2–O4", "group": "OH", "length_ang": 1.667, "bond_order": 0.71, "charge": -0.93, "hydrogen_bonds_accepted": 0, "angle_from_the_leaving_atom": 87}, {"atoms": "Si2–F6", "group": "F", "length_ang": 1.708, "bond_order": 0.52, "charge": -0.65, "hydrogen_bonds_accepted": 0, "angle_from_the_leaving_atom": 180}]}, {"point": "saddle 2", "what": "Between the two ends of its descents, Si2–N5 breaks.", "unstable_mode_per_cm": "68i", "that_mode_mostly_changes": ["Si2–N5"], "free_energy_at_25_C_kJ_per_mol": {"ωB97M-V": -36.1, "PBE0-D3(BJ)": -30.0, "r²SCAN-D4": -39.9, "LC-ωPBE-D3(BJ)": -27.3, "CCSD(T)": -37.6, "ωB97M-V in C-PCM": -36.5}, "energy_without_thermal_terms_by_ωB97M-V_kJ_per_mol": -83.5, "centre": "Si2", "centre's_charge": 1.97, "centre's_neighbours": [{"atoms": "Si2–N5", "group": "NH₃, which leaves", "length_ang": 2.745, "bond_order": 0.12, "charge": -0.85, "hydrogen_bonds_accepted": 0}, {"atoms": "Si2–O1", "group": "OH", "length_ang": 1.639, "bond_order": 0.74, "charge": -0.92, "hydrogen_bonds_accepted": 0, "angle_from_the_leaving_atom": 79}, {"atoms": "Si2–O3", "group": "OH", "length_ang": 1.639, "bond_order": 0.74, "charge": -0.92, "hydrogen_bonds_accepted": 0, "angle_from_the_leaving_atom": 79}, {"atoms": "Si2–O4", "group": "OH", "length_ang": 1.62, "bond_order": 0.79, "charge": -0.94, "hydrogen_bonds_accepted": 0, "angle_from_the_leaving_atom": 82}, {"atoms": "Si2–F6", "group": "F", "length_ang": 1.625, "bond_order": 0.58, "charge": -0.61, "hydrogen_bonds_accepted": 0, "angle_from_the_leaving_atom": 177}]}, {"point": "the products' complex", "molecules": "SiH₂O₃F⁻ + NH₄⁺ + H₂O", "free_energy_at_25_C_kJ_per_mol": {"ωB97M-V": -48.4, "PBE0-D3(BJ)": -52.0, "r²SCAN-D4": -61.7, "LC-ωPBE-D3(BJ)": -47.2, "CCSD(T)": -48.8, "ωB97M-V in C-PCM": -43.8}, "energy_without_thermal_terms_by_ωB97M-V_kJ_per_mol": -97.1, "centre": "Si2", "centre's_charge": 1.95, "centre's_neighbours": [{"atoms": "Si2–N5", "group": "NH₄, which leaves", "length_ang": 3.71, "bond_order": 0, "charge": -0.63, "hydrogen_bonds_accepted": 0}, {"atoms": "Si2–O1", "group": "O", "length_ang": 1.573, "bond_order": 0.98, "charge": -1.09, "hydrogen_bonds_accepted": 2}, {"atoms": "Si2–O3", "group": "OH", "length_ang": 1.65, "bond_order": 0.72, "charge": -0.93, "hydrogen_bonds_accepted": 0}, {"atoms": "Si2–O4", "group": "OH", "length_ang": 1.649, "bond_order": 0.72, "charge": -0.93, "hydrogen_bonds_accepted": 0}, {"atoms": "Si2–F6", "group": "F", "length_ang": 1.627, "bond_order": 0.59, "charge": -0.61, "hydrogen_bonds_accepted": 0}]}], "barrier": {"at_25_C_kJ_per_mol": {"ωB97M-V": 31.1, "PBE0-D3(BJ)": 28.1, "r²SCAN-D4": 22.5, "LC-ωPBE-D3(BJ)": 30.5, "CCSD(T)": 39.8, "ωB97M-V in C-PCM": 33.7}, "range_over_the_methods_kJ_per_mol": 17.3, "that_range_as_percent_of_ωB97M-V's_barrier": 56, "by_ωB97M-V_it_runs": "from the separate reactants to saddle 1", "its_parts_by_ωB97M-V_kJ_per_mol": {"energy_in_a_vacuum": 12.0, "the_continuum": -40.3, "zero_point_energy": 15.9, "thermal_enthalpy": -3.0, "minus_T_times_entropy": 46.5}, "the_same_rise_by_the_structures'_B3LYP-D4_kJ_per_mol": 27.4}, "rates": [{"celsius": 25, "barrier_by_ωB97M-V_kJ_per_mol": 31.1, "log10_of_the_rate_per_second_with_1_mol_per_L_of_etchant": {"ωB97M-V": 7.3, "PBE0-D3(BJ)": 7.9, "r²SCAN-D4": 8.8, "LC-ωPBE-D3(BJ)": 7.5, "CCSD(T)": 5.8, "ωB97M-V in C-PCM": 6.9}, "log10_of_the_dilute_rate_constant_from_the_separate_reactants_by_ωB97M-V_L_per_mol_s": 7.3}, {"celsius": 80, "barrier_by_ωB97M-V_kJ_per_mol": 40.2, "log10_of_the_rate_per_second_with_1_mol_per_L_of_etchant": {"ωB97M-V": 6.9, "PBE0-D3(BJ)": 7.4, "r²SCAN-D4": 8.7, "LC-ωPBE-D3(BJ)": 7.0, "CCSD(T)": 5.6, "ωB97M-V in C-PCM": 6.5}}], "other_minima": [{"point": "intermediate 2", "what": "an adduct", "molecules": "SiH₇NO₄ + HF", "free_energy_at_25_C_kJ_per_mol": {"ωB97M-V": -8.6, "PBE0-D3(BJ)": -9.1, "r²SCAN-D4": -15.3, "LC-ωPBE-D3(BJ)": -10.0, "CCSD(T)": -7.4, "ωB97M-V in C-PCM": -8.3}, "energy_without_thermal_terms_by_ωB97M-V_kJ_per_mol": -72.1, "centre": "Si2", "centre's_charge": 1.87, "centre's_neighbours": [{"atoms": "Si2–N5", "group": "NH₃, which leaves", "length_ang": 1.962, "bond_order": 0.42, "charge": -0.77, "hydrogen_bonds_accepted": 0}, {"atoms": "Si2–O1", "group": "OH", "length_ang": 1.669, "bond_order": 0.7, "charge": -0.93, "hydrogen_bonds_accepted": 0, "angle_from_the_leaving_atom": 86}, {"atoms": "Si2–O3", "group": "OH", "length_ang": 1.673, "bond_order": 0.7, "charge": -0.93, "hydrogen_bonds_accepted": 0, "angle_from_the_leaving_atom": 86}, {"atoms": "Si2–O4", "group": "OH", "length_ang": 1.674, "bond_order": 0.7, "charge": -0.93, "hydrogen_bonds_accepted": 0, "angle_from_the_leaving_atom": 86}, {"atoms": "Si2–O7", "group": "OH", "length_ang": 1.778, "bond_order": 0.55, "charge": -0.85, "hydrogen_bonds_accepted": 1, "angle_from_the_leaving_atom": 178}]}], "ways_into_side_wells": [{"from": "the reactants' complex", "to": "intermediate 2", "point": "saddle 3", "what": "Between the two ends of its descents, Si2–O7 forms and H15 moves from O7 to F6.", "unstable_mode_per_cm": "97i", "that_mode_mostly_changes": ["Si2–O7"], "free_energy_at_25_C_kJ_per_mol": {"ωB97M-V": 26.0, "PBE0-D3(BJ)": 25.2, "r²SCAN-D4": 16.3, "LC-ωPBE-D3(BJ)": 25.4, "CCSD(T)": 34.5, "ωB97M-V in C-PCM": 28.1}, "energy_without_thermal_terms_by_ωB97M-V_kJ_per_mol": -36.4, "centre": "Si2", "centre's_charge": 1.9, "centre's_neighbours": [{"atoms": "Si2–N5", "group": "NH₃, which leaves", "length_ang": 1.862, "bond_order": 0.51, "charge": -0.78, "hydrogen_bonds_accepted": 0}, {"atoms": "Si2–O1", "group": "OH", "length_ang": 1.609, "bond_order": 0.84, "charge": -0.96, "hydrogen_bonds_accepted": 0, "angle_from_the_leaving_atom": 98}, {"atoms": "Si2–O3", "group": "OH", "length_ang": 1.636, "bond_order": 0.76, "charge": -0.91, "hydrogen_bonds_accepted": 0, "angle_from_the_leaving_atom": 95}, {"atoms": "Si2–O4", "group": "OH", "length_ang": 1.637, "bond_order": 0.75, "charge": -0.91, "hydrogen_bonds_accepted": 0, "angle_from_the_leaving_atom": 95}, {"atoms": "Si2–O7", "group": "OH₂", "length_ang": 2.407, "bond_order": 0.19, "charge": -0.77, "hydrogen_bonds_accepted": 0, "angle_from_the_leaving_atom": 176}]}], "net_reaction": {"about": "That bond's reaction with the neutral reagent, between separate molecules in the continuum with no explicit water, each at 1 mol/L but for water, which is pure. Against eight measured equilibria, ωB97M-V's net reactions are 28 kJ/mol (109%) too favourable for the four in which HF replaces a borate's OH, and 6 (47%) off on average for the rest. Against the NBS tables (Wagman et al., J. Phys. Chem. Ref. Data 11, Suppl. 2, 1982), ωB97M-V in SMD hydrates a lone HF 14 kJ/mol (43%) too weakly, and a water 4 kJ/mol (16%) too strongly, which by itself makes the side with HF too high.", "smiles": "F + N[Si](O)(O)O >> N + O[Si](O)(O)F", "free_energy_at_25_C_kJ_per_mol": {"ωB97M-V": -78.5, "PBE0-D3(BJ)": -75.1, "r²SCAN-D4": -83.5, "LC-ωPBE-D3(BJ)": -74.2, "CCSD(T)": -80.0, "ωB97M-V in C-PCM": -81.8}, "energy_without_thermal_terms_by_ωB97M-V_kJ_per_mol": -76.3}, "starts_in_the_search": 11085, "doubts": ["Some of these results are doubtful; see the notes after them."], "series": ["Si–NH₂, with NH₂ or OH on the centre, in which what changes is the number of OH groups on the centre", "Si(OH)₃ bound to N, in which what changes is the group that leaves", "M(OH)₃–NH₂, in which what changes is the element M", "Si(OH)₃–NH₂ with each etchant"], "structures_ang": {"the separate cluster": ["N -0.417 1.092 0.897", "Si 0.075 -0.104 -0.197", "O 1.586 -0.743 -0.027", "O -1.065 -1.280 -0.042", "O 0.206 0.508 -1.717", "H -0.840 0.843 1.788", "H 0.068 1.985 0.951", "H 1.810 -1.150 0.822", "H -0.874 -2.156 -0.409", "H -0.549 1.004 -2.066"], "the reactants' complex": ["O 1.013 -1.084 -0.299", "Si 0.083 0.042 -0.937", "O -1.273 0.393 -0.139", "O -0.151 -0.086 -2.540", "N 1.065 1.602 -0.944", "F 0.750 -1.813 1.977", "O -1.427 -0.497 2.333", "H 0.914 -1.417 0.712", "H -1.393 0.078 0.812", "H -0.637 -0.840 -2.906", "H 0.564 2.386 -1.386", "H 1.306 1.911 0.008", "H -0.604 -1.071 2.299", "H 1.957 1.503 -1.450", "H -2.167 -1.110 2.460"], "saddle 1": ["O -0.237 -1.598 -0.356", "Si 0.020 -0.287 0.564", "O -0.736 1.069 0.131", "O 1.547 -0.103 1.101", "N -0.834 -0.706 2.126", "F 1.320 -0.345 -1.872", "O 0.029 1.789 -2.287", "H 0.314 -1.427 -1.178", "H -0.549 1.444 -0.784", "H 2.233 -0.050 0.416", "H -0.738 0.034 2.837", "H -1.846 -0.848 1.993", "H 0.583 0.944 -2.265", "H -0.635 1.652 -2.979", "H -0.472 -1.569 2.554"], "intermediate 1": ["O -0.299 1.229 0.122", "Si -0.228 -0.257 0.896", "O 1.235 -1.052 1.001", "O -1.645 -1.044 1.288", "N -0.408 -1.059 -0.873", "F -0.074 0.456 2.441", "O 0.891 1.830 -2.321", "H -0.240 1.993 0.715", "H 1.714 -0.898 1.828", "H -1.946 -0.895 2.196", "H -0.402 -2.082 -0.828", "H -1.284 -0.789 -1.332", "H 0.351 -0.785 -1.505", "H 1.843 1.716 -2.186", "H 0.493 1.637 -1.443"], "saddle 2": ["O 0.024 1.395 1.986", "Si -0.938 0.232 1.348", "O -2.164 0.734 0.384", "O -0.251 -1.194 1.004", "N 0.464 1.014 -0.879", "F -1.784 -0.152 2.681", "O 0.904 -2.033 -1.292", "H 0.649 1.818 1.380", "H -1.912 1.065 -0.490", "H 0.418 2.002 -1.143", "H 0.177 0.481 -1.704", "H 1.455 0.800 -0.742", "H 0.939 -3.002 -1.259", "H 0.189 -1.400 0.142", "H 1.828 -1.760 -1.415"], "the products' complex": ["O -0.228 0.245 0.685", "Si -1.092 1.063 -0.344", "O -0.399 2.423 -0.970", "O -1.630 0.076 -1.551", "N 0.246 -2.309 0.432", "F -2.423 1.710 0.331", "O 2.368 0.811 1.042", "H -0.625 -2.851 0.414", "H 0.488 2.338 -1.349", "H 0.028 -1.240 0.533", "H 0.817 -2.632 1.221", "H 0.759 -2.484 -0.438", "H 2.428 1.725 1.355", "H -2.129 0.476 -2.279", "H 1.392 0.647 0.920"], "intermediate 2": ["O 0.044 0.534 -1.492", "Si -0.105 -0.224 -0.012", "O -1.531 -0.990 0.410", "O 1.263 -0.529 0.903", "N 0.337 -1.880 -0.968", "F 0.659 3.421 0.516", "O -0.510 1.305 0.800", "H -0.151 1.482 -1.499", "H -2.170 -0.442 0.888", "H 1.475 0.156 1.553", "H 0.361 -2.690 -0.342", "H -0.345 -2.092 -1.702", "H 1.254 -1.829 -1.421", "H -0.764 1.237 1.733", "H 0.184 2.541 0.634"], "saddle 3": ["O 0.235 0.692 -1.236", "Si 0.056 -0.403 -0.069", "O -1.447 -0.792 0.447", "O 1.312 -0.749 0.923", "N 0.260 -1.922 -1.125", "F 0.024 3.056 -0.589", "O -0.093 1.505 1.391", "H 0.154 1.702 -1.039", "H -1.926 -0.177 1.020", "H 1.477 -0.099 1.623", "H 0.197 -2.794 -0.585", "H -0.457 -1.980 -1.859", "H 1.169 -1.939 -1.604", "H -0.863 1.629 1.968", "H -0.099 2.272 0.736"]}, "notes_on_the_results": {"doubts": ["A side branch leads to intermediate 2, with another of the molecules bound to the centre. By a scan on the learned potential, with ωB97M-V's energy at its top, breaking the named bond from there, or one like it, is easier than returning to the path. That rival reaction may well be the main one, and the barrier leaves its branch out."]}, "run_times": ["search by a learned potential (OrbMol-v2) plus a model of solvation, 2 runs (5 to 15 atoms): 31 to 1,505 s each on 16 vCPUs (AMD EPYC, Intel Xeon).", "convergence of saddles, with the descents to their ends, by B3LYP-D4 in C-PCM water, in PySCF, 3 runs (15 atoms): 105 to 354 s each on 4 vCPUs (AMD EPYC).", "relaxation of the lowest candidates by B3LYP-D4 in C-PCM water, in PySCF, 9 runs (2 to 15 atoms): 12 to 375 s each on 4 vCPUs (AMD EPYC, Intel Xeon).", "vibrations by B3LYP-D4 in C-PCM water, in PySCF, 7 runs (15 atoms): 101 to 153 s each on 16 vCPUs (AMD EPYC).", "def2-TZVPD single points in PySCF, in four functionals in SMD water, and in ωB97M-V also in C-PCM and a vacuum, 12 runs (2 to 15 atoms): 11 to 296 s each on 4 vCPUs (AMD EPYC, Intel Xeon).", "search by a learned potential (OrbMol-v2) plus a model of solvation, 5 runs (2 to 10 atoms): 11 to 243 s each on 4 vCPUs (AMD EPYC).", "vibrations by B3LYP-D4 in C-PCM water, in PySCF, 5 runs (2 to 10 atoms): 7 to 106 s each on 4 vCPUs (AMD EPYC)."]}